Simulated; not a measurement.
{"formula": "Pt3In2Sn2", "space_group": "C2/m", "property": "Mössbauer parameters", "of": {"nucleus": "119Sn"}, "method": {"name": "r²SCAN", "program": "dft", "known_error": "In our tests its isomer shifts missed 27 measured ones by 0.12 mm/s on average, and its splittings were typically a quarter off, and too large for tin(II)."}, "notes": ["The parameters are for atoms at rest. Velocities are for the γ ray of 23.87 keV. The splitting has the sign of eQVzz, for the excited level's tabulated quadrupole moment Q of −132 mb (Stone, IAEA, INDC(NDS)-0833, 2021).", "The isomer shift is against CaSnO₃ or SnO₂, from the density at the nucleus by a straight line that is fitted to the measured shifts of 27 sites. How well it ranks similar crystals hasn't been tested.", "Spin–orbit coupling is left out, which can move the gradients at and beside Pt, In and Sn. In our tests it moved some heavy elements' by next to nothing, and Bi's in Bi₂Se₃ by over half.", "Where the asymmetry is near 1, the signs and Vzz's axis say little."], "structure": {"cell": {"a": 12.729, "b": 4.233, "c": 5.545, "beta": 103.42}, "sites": [["Pt", "2a", 0, 0, 0], ["Pt", "4i", 0.2046, 0, 0.3301], ["In", "4i", 0.1796, 0, 0.8155], ["Sn", "4i", 0.4333, 0, 0.6821]], "relaxed_in": "r²SCAN", "starting_structure": "a calculated one from the Alexandria database"}, "values": {"sites": {"Sn": {"isomer_shift_mm_per_s": 1.9, "quadrupole_splitting_mm_per_s": 0.89, "Vzz_1e21_V_per_m2": 9.39, "asymmetry": 0.97}}}, "ground_state": {"method": "r²SCAN", "program": "dft", "energy_above_hull_meV_per_atom": 91, "magnetic_order": "none"}, "notes_on_the_results": {"notes": ["At Sn the asymmetry is so near 1 that the quadrupole splitting and Vzz have no sign.", "By Löwdin's projections, Sn's valence shell holds 1.44 s and 2.55 p electrons, of which the p orbital along the axis of Vzz holds 0.81 electrons, and the two across it 0.87 each on average. These counts move charge from anions to cations, so they compare only between sites with like neighbours, and to about 0.03 electron. In our tests an imbalance of under 0.2 electron followed the gradient poorly. In a few test crystals an s electron was worth about +3.6 mm/s of shift, and a p electron −0.4."]}, "run_times": {"this_property": ["r²SCAN single point with electric field gradients, 2 runs (7 atoms): 15 s (1,350 k-points) and 29 s (3,120 k-points) on 16 vCPUs (AMD EPYC).", "r²SCAN single point (7 atoms, 588 k-points): 30 s on 4 vCPUs (AMD EPYC).", "Together these used 14 vCPU-minutes."]}}